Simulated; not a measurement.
{"series": "Ga in place of B at the dislocations of BAs", "what_changes": "the dislocation", "about": "These values are gathered from the members' own records, and the series may have further members that aren't given here. A pair of members is compared in the methods that have both. The methods disagree on it if two put it in opposite orders, each by more than any stated margin, and it's otherwise too close to tell if one is within that margin. Signs are counted likewise. A percentage is null where the mean size is within the margin. Agreement between methods doesn't show that they're right.", "quantities": [{"quantity": "the binding energy at the best place found, with the Fermi level at mid-gap unless a note says otherwise, in eV (positive for attraction)", "methods_and_checks": ["Plane-wave PAW DFT, on periodic arrays of dislocations 1 to 4 nm apart. r²SCAN relaxed the structures, and the other methods are single points. This kind of calculation missed its small check against measurements. In Si, r²SCAN binds neutral O 44% and neutral B 90% more strongly than measured, and neutral Au 53% more weakly, though measurements average over sites. A weaker check of sites, mostly against images of nitride alloys, passed with 9 of 10: in eight cases in GaN, AlN and diamond (four from one experiment) r²SCAN puts the solute on the observed side of the core, as its size alone would, and in GaN it picks the dislocation that gathers more Al, but not the one that gathers more Mg. Binding energies in other hosts, and the charge levels, are unchecked."], "members": [{"member": "90° Shockley partial (As core; double period)", "note": "Its Fermi level is 15% of the way up the gap.", "r²SCAN": 1.25, "HSE06": 1.29, "dielectric-dependent r²SCAN hybrid": 1.27}, {"member": "90° Shockley partial (B core; double period)", "note": "In r²SCAN the clean cell would itself take up charge at that Fermi level, so the neutral line isn't the true reference there.", "r²SCAN": 0.96, "HSE06": 1.0, "dielectric-dependent r²SCAN hybrid": 0.98}, {"member": "30° Shockley partial (As core)", "note": "In r²SCAN the clean cell would itself take up charge at that Fermi level, so the neutral line isn't the true reference there.", "r²SCAN": 0.82, "HSE06": 0.85, "dielectric-dependent r²SCAN hybrid": 0.83}, {"member": "30° Shockley partial (B core)", "note": "In r²SCAN the clean cell would itself take up charge at that Fermi level, so the neutral line isn't the true reference there.", "r²SCAN": 0.74, "HSE06": 0.77, "dielectric-dependent r²SCAN hybrid": 0.75}], "agreement": {"margin": 0.03, "all methods": {"on_each_member's_sign": {"agree": 4, "disagree": 0}, "on_each_pair's_order": {"agree": 6, "disagree": 0}}, "HSE06 against r²SCAN": {"on_each_member's_sign": {"agree": 4, "disagree": 0}, "on_each_pair's_order": {"agree": 6, "disagree": 0}, "mean_difference": 0.035, "mean_absolute_difference_as_percent_of_the_mean_size": 3.7, "mean_absolute_difference_in_changes_between_members_as_percent_of_their_mean_size": 2.4}, "dielectric-dependent r²SCAN hybrid against r²SCAN": {"on_each_member's_sign": {"agree": 4, "disagree": 0}, "on_each_pair's_order": {"agree": 6, "disagree": 0}, "mean_difference": 0.015, "mean_absolute_difference_as_percent_of_the_mean_size": 1.6, "mean_absolute_difference_in_changes_between_members_as_percent_of_their_mean_size": 2.4}}}]}